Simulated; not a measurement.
{"formula": "Sc2Pt2Zn15", "space_group": "R-3m", "property": "electric field gradients and quadrupole couplings", "method": {"name": "r²SCAN", "program": "dft", "known_error": "These runs use's own PAW data, which differ from the ground state's."}, "notes": ["The gradients are for atoms at rest. Vzz is the tensor's principal value of largest size. A coupling is the size of eQVzz/h, for the isotope's tabulated quadrupole moment Q (Stone, IAEA, INDC(NDS)-0833, 2021). A site's number counts its element's sites in the structure's order.", "Spin–orbit coupling is left out, which can move the gradients at and beside Pt. In our tests it moved some heavy elements' by next to nothing, and Bi's in Bi₂Se₃ by over half.", "We haven't compared a gradient at Pt with measurement, so the known error doesn't cover it."], "caution": "Some of these results are doubtful; see the notes after them.", "values": {"sites": {"Sc": {"Vzz_1e21_V_per_m2": -1.54, "asymmetry": 0.0, "isotope": "45Sc", "quadrupole_coupling_size_MHz": 8.17, "highest_NQR_line_MHz": 1.75}, "Pt": {"Vzz_1e21_V_per_m2": 3.62, "asymmetry": 0.0, "Vzz_axis": "along c (along its bonds to Pt and Sc)"}, "Zn1": {"Vzz_1e21_V_per_m2": -4.27, "asymmetry": 0.41, "isotope": "67Zn", "quadrupole_coupling_size_MHz": 12.6, "highest_NQR_line_MHz": 3.67}, "Zn2": {"Vzz_1e21_V_per_m2": -2.24, "asymmetry": 0.27, "isotope": "67Zn", "quadrupole_coupling_size_MHz": 6.61, "highest_NQR_line_MHz": 1.95}, "Zn3": {"Vzz_1e21_V_per_m2": 2.64, "asymmetry": 0.01, "isotope": "67Zn", "quadrupole_coupling_size_MHz": 7.8, "highest_NQR_line_MHz": 2.34}}}, "structure": {"cell": {"a": 8.783, "c": 12.8}, "sites": [["Sc", "6c", 0, 0, 0.3332], ["Pt", "6c", 0, 0, 0.1142], ["Zn", "9d", 0.5, 0, 0.5], ["Zn", "18f", 0.2912, 0, 0], ["Zn", "18h", 0.1616, 0.8384, 0.4828]], "relaxed_in": "r²SCAN", "starting_structure": "a calculated one from the Alexandria database"}, "ground_state": {"method": "r²SCAN", "program": "dft", "energy_above_hull_meV_per_atom": 43, "magnetic_order": "none"}, "notes_on_the_results": {"notes": ["At Pt, a coarser mesh of k-points changes the gradient by 9%.", "By Löwdin's projections in the DFT code, Pt's d orbitals hold 9.32 electrons, and dxy + dx²−y² − (dxz + dyz)/2 − dz² is +0.01, with z along the axis of Vzz. These counts move charge from anions to cations, so they compare only between sites with like neighbours, and to about 0.03 electron. A positive imbalance makes Vzz more positive, but uneven p orbitals, which aren't counted, often outweigh it.", "The gradient at Pt is what is left of large parts that cancel.", "At Sc, Zn1, Zn2 and Zn3, a coarser mesh of k-points may change the gradient by up to a quarter, or by 0.04 × 10²¹ V/m² where it is small."]}, "run_times": {"this_property": ["r²SCAN single point with electric field gradients (19 atoms, 704 k-points): 96 s on 4 vCPUs (Intel Xeon).", "r²SCAN single point with electric field gradients on a coarser k-mesh as a check (19 atoms, 400 k-points): 51 s on 4 vCPUs (Intel Xeon).", "r²SCAN single point (19 atoms, 400 k-points): 31 s on 16 vCPUs (Intel Xeon).", "Together these used 18 vCPU-minutes."]}}